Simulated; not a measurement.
{"formula": "Y2BiO5", "space_group": "P2_1/c", "property": "orbital make-up of the electronic states", "method": {"name": "r²SCAN, with Löwdin's projections of the states", "program": "our DFT code", "known_error": "In our tests on 61 crystals, our DFT code and VASP agreed within 0.05 eV on a centre and 1 point on a share nine times in ten, but another choice of orbitals often changes a share by 10 to 60% of itself, and typically moves a centre by 0.1 eV, or by 0.3 for an early metal's d and 0.7 for a metal's p."}, "notes": ["Our DFT code projects the states on free atoms' orbitals, made orthogonal by Löwdin's method, and our own script averages over energy, so counts and shares are approximate.", "A shell's centre is the mean energy of the middle 80% of its filled states, over all its element's atoms, and its marks are the means around their 10% and 90% points. Its count includes its share of the bonds, so a formally empty shell has one too.", "What a shell has below the lowest energy that is counted, as in the 2s bands of N, O and F, is left out, so its count can be short.", "Energies are from the Fermi level, and states are counted down to −12 eV, or −17 for Bi 6s. A shell may have gaps between its marks, so its centre is a mean and needn't be a level. Weight in a distant band can pull a mark far out, and the centre too.", "Densities of states are of both spins, and are converged to about 5%, except beside narrow peaks and in dips. Those at the Fermi level are averaged over about 0.1 eV, so beside a steep edge they take in its tail.", "The rest of the states lies in shells that aren't named, such as most elements' outer s, or in no orbital, as between the atoms. Most metals' empty p shells aren't projected on, so their neighbours' counts and shares take in part of that weight.", "The d shell of Y is wide enough to take in part of the neighbours' states, so its weight in the filled states and at the Fermi level can be too high.", "These states are calculated without spin–orbit coupling, which would split Bi 6p."], "caution": "The crystal's structure or ground state is in some doubt; see the notes after the results.", "structure": {"cell": {"a": 9.365, "b": 7.313, "c": 6.683, "beta": 106.54}, "sites": [["Y", "4e", 0.0065, 0.1253, 0.2402], ["Y", "4e", 0.3408, 0.1295, 0.0418], ["Bi", "4e", 0.3313, 0.6189, 0.0568], ["O", "4e", 0.099, 0.127, 0.9463], ["O", "4e", 0.0993, 0.6202, 0.9709], ["O", "4e", 0.283, 0.6403, 0.3597], ["O", "4e", 0.2834, 0.1109, 0.3468], ["O", "4e", 0.4794, 0.1203, 0.7681]], "relaxed_in": "r²SCAN", "starting_structure": "a calculated one from the Alexandria database"}, "values": {"filled_shells": {"Y 4d": {"electrons_per_atom": 1.1, "centre_eV": -2.99, "lower_mark_eV": -4.8, "upper_mark_eV": -1.5}, "Bi 6s": {"electrons_per_atom": 1.4, "centre_eV": -8.83, "lower_mark_eV": -10.3, "upper_mark_eV": -1.4}, "Bi 6p": {"electrons_per_atom": 1.3, "centre_eV": -4.36, "lower_mark_eV": -5.4, "upper_mark_eV": -1.8}, "O 2p": {"electrons_per_atom": 4.9, "centre_eV": -2.54, "lower_mark_eV": -4.6, "upper_mark_eV": -1.1}}, "states_at_the_fermi_level_per_eV_per_atom": 0.063, "mean_states_per_eV_per_atom_in_ranges_from_the_fermi_level": {"−1.5 to 0 eV": 0.52, "−0.3 to 0 eV": 0.12, "0 to 0.3 eV": 0.15, "0 to 1.5 eV": 0.083}, "shares_at_the_fermi_level_percent": {"O 2p": 70, "Bi 6s": 19, "Bi 6p": 5, "Y 4d": 2, "the rest": 3}, "states_at_the_fermi_level_per_eV_per_atom_of_its_element": {"Y 4d": 0.005, "Bi 6s": 0.098, "Bi 6p": 0.027, "O 2p": 0.07}}, "ground_state": {"method": "r²SCAN", "program": "our DFT code", "energy_above_hull_meV_per_atom": 101, "magnetic_order": "none"}, "notes_on_the_results": {"notes": ["Within 1.5 eV of the Fermi level the density of states, per eV and atom and averaged over about 0.1 eV, is highest (1.15) at −1.25 eV. Within 1.5 eV of the Fermi level it is lowest (0.000) at the upper end of that range.", "The remaining notes are on the crystal's structure and ground state.", "The ground state's bands, in r²SCAN, touch or overlap only slightly, and that functional can close a real gap."]}, "run_times": {"this_property": ["Our DFT code, r²SCAN single point with density of states (32 atoms, 80 k-points, 720-point k-mesh for the density of states): 1.8 min on 16 vCPUs (AMD EPYC)."]}}